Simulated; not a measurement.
{"formula": "Gd3Ni2Hg2", "space_group": "Cmmm", "property": "electric field gradients and quadrupole couplings", "method": {"name": "r²SCAN", "program": "our DFT code", "known_error": "These runs use our DFT code's usual PAW data, as the ground state did."}, "notes": ["The gradients are for atoms at rest. Vzz is the tensor's principal value of largest size. A coupling is the size of eQVzz/h, for the isotope's tabulated quadrupole moment Q (Stone, IAEA, INDC(NDS)-0833, 2021). A site's number counts its element's sites in the structure's order.", "Spin–orbit coupling is left out, which can move the gradients at and beside Gd and Hg. In our tests it moved some heavy elements' by next to nothing, and Bi's in Bi₂Se₃ by over half.", "The gradient at Gd1 and Gd2 is less sure than the known error says: in our tests on three metals, Gd's was 0.4 to 1.6 times the measured one.", "We haven't compared a gradient at Hg with measurement, so the known error doesn't cover it.", "The gradients are those of the magnetic state, whose order, uneven filling of the orbitals or slight distortion can give a site a gradient or an asymmetry that the structure's symmetry forbids. Where it makes a site's atoms differ, the largest is given. An NQR line leaves out the hyperfine field of that order, which would split it.", "The remaining notes are on the crystal's structure and ground state.", "r²SCAN can choose the wrong magnetic order in a metal."], "caution": "Some of these results are doubtful; see the notes after them.", "structure": {"cell": {"a": 3.801, "b": 21.911, "c": 3.711}, "sites": [["Gd", "2a", 0, 0, 0], ["Gd", "4i", 0, 0.1742, 0], ["Ni", "4j", 0, 0.2816, 0.5], ["Hg", "4j", 0, 0.4123, 0.5]], "relaxed_in": "r²SCAN", "starting_structure": "a guess, made by putting other elements into another crystal's structure, and relaxing or resizing it with learned potentials"}, "values": {"sites": {"Gd1": {"Vzz_1e21_V_per_m2": 3.55, "asymmetry": 0.4, "isotope": "155Gd", "quadrupole_coupling_size_MHz": 109, "highest_NQR_line_MHz": 55.9}, "Gd2": {"Vzz_1e21_V_per_m2": -4.63, "asymmetry": 0.26, "isotope": "155Gd", "quadrupole_coupling_size_MHz": 142, "highest_NQR_line_MHz": 71.9}, "Ni": {"Vzz_1e21_V_per_m2": 4.29, "asymmetry": 0.45, "isotope": "61Ni", "quadrupole_coupling_size_MHz": 16.8, "highest_NQR_line_MHz": 8.68}, "Hg": {"Vzz_1e21_V_per_m2": -12.4, "asymmetry": 0.31, "Vzz_axis": "along b (towards a neighbouring Ni)", "isotope": "201Hg", "quadrupole_coupling_size_MHz": 116, "highest_NQR_line_MHz": 58.7}}}, "ground_state": {"method": "r²SCAN", "program": "our DFT code", "energy_above_hull_meV_per_atom": 12, "magnetic_order": "antiferromagnetic", "kind_of_order_is_decided_in_this_method": false}, "notes_on_the_results": {"notes": ["The gradient at Ni is less sure than the known error says. In our repeats of gradients over 0.3 × 10²¹ V/m² that passed our other checks, our DFT code's and VASP's sizes differed by over a quarter at 17 of 48 sites of Ni, against 4% of the sites of most other elements.", "At Gd1, Gd2 and Ni, a coarser mesh of k-points may change the gradient by up to a quarter, or by 0.04 × 10²¹ V/m² where it is small.", "The remaining notes are on the crystal's structure and ground state.", "The magnetic order is undecided, since the lowest states are too close to rank with confidence."]}, "run_times": {"this_property": ["Our DFT code, r²SCAN single point with electric field gradients (14 atoms, 576 k-points, spin-polarised): 3.3 min on 16 vCPUs (Intel Xeon).", "Our DFT code, r²SCAN single point with electric field gradients on a coarser k-mesh as a check (14 atoms, 308 k-points, spin-polarised): 2.8 min on 16 vCPUs (Intel Xeon).", "Together these used 98 vCPU-minutes."]}}